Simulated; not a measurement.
{"what": "Modifying a surface, as before an etch: O replaced by 2 Cl, on bare α-MoO₃(010)", "coverage": "2 exchanges in the cell, which is 1.5 per nm², or 2/9 for each (1×1) cell of the unreconstructed face", "series": "The coverage changes, through 1, 2, 4, 7 and 9 in the cell.", "method": "Plane-wave PAW DFT in our DFT code, with a smooth cutoff centred on 570 eV, a Γ-centred 2×2 mesh, a dipole correction, and Gaussian smearing of 0.02 eV, extrapolated to zero. Slabs and gases were relaxed in r²SCAN+rVV10. RPBE, rev-vdW-DF2 and HSE06 are single points on the r²SCAN+rVV10 structures and lattice, and of those only rev-vdW-DF2 has dispersion. The cell keeps the untreated lattice, so a modified layer can be strained. Energies have no zero-point, thermal or spin–orbit terms, and none is a barrier. Each slab's energy had a search for lower electronic states, spin-polarised ones included (a lighter one in HSE06). Each gas is the lowest of a few shapes, in each functional's own lowest spin, which needn't be the measured ground state.", "starting_surface": "Mo₁₈O₅₄, over 129.2 Å². The slab was cut from the bulk crystal, with one double layer of octahedra, of which the lower Mo and two in three of their O are held. The face's indices are those of the setting Pbnm. The slab is one sheet, which is too thin for a step that removes Mo.", "search": "Basin hopping with short anneals, on the learned potentials PET-MAD-XS and PET-MAD-S (1.6), which have no spin, tried 4,307 structures, with the added atoms on the surface, in its bonds and beneath it. From the lowest, 200 more were tried on another learned potential. The lowest structures at a neighbouring coverage (after a further search) and with other added elements were also tried here, first on a learned potential. The surface's own atoms could move, but none was added or lost beyond the exchange, which fixes only the net composition. A structure didn't count if a molecule had come off, if two like added atoms had bonded, if one lay among the held atoms, or if it stood over 6 Å above the starting top. DFT calculated 19 of them and relaxed 16, with PET-MAD-S choosing the optimiser's steps. The lowest in this cell needn't be the real surface's form, nor one that it can reach.", "known_errors": "This surface's values haven't been checked against measurements. On elemental metals, r²SCAN+rVV10 overbound 14 measured adatoms by a mean 12% of their bonds (0.41 eV), and RPBE erred by 5%. Against nine measured enthalpies of reactions among main-group gases, the bare electronic energies were off by a mean 2% (0.16 eV) in r²SCAN+rVV10, 8% in RPBE, 5% in rev-vdW-DF2 and 2% in HSE06. Against four of tungsten's fluorides, which also lack spin–orbit coupling, r²SCAN+rVV10 overbound by a mean 7% (0.9 eV). Removal energies haven't been checked against measurements, and aren't etch rates. They can jump by several eV between coverages, with how well the hole heals. Of about 1,600 whose remaining atoms another calculation also reached, a fifth were over 10% lower with the rest in its lowest known form. RPBE's removal energies can be far below the others'. In one test each on Si, TiN and HfO₂, relaxing the slabs in RPBE at its own volume raised them by 1, 5 and 19% (up to 0.65 eV), which closed under a fifth of that difference. A second search, twice as hard and from another seed, ended over 0.05 eV a cell above or below the first in 3 of 78 plain overlayers, and in 33 of 76 rebuilt layers. Those 33 differed by a median 3% of the mean reaction energy (0.04 eV), and four by over 10%. On the same structures and one k-point, VASP differed from our DFT code by a mean 0.7% in both 173 reaction energies (0.01 eV) and 100 removal energies (0.03 eV). Lower structures can still have been missed. A rebuilt layer's shift of levels depends on the structure that its search ended in, which all the methods share. In 76 such layers a second search moved it by a mean 22% (0.24 eV) in r²SCAN+rVV10, and by up to 2 eV, with a change of sign. It moved 78 plain overlayers' shifts by a mean 4%, and seven of those by 0.05 to 0.5 eV.", "lowest_structure_in_r²SCAN+rVV10": "Back bonds broken in the cell, besides those of the atoms that were exchanged: 1. Added atoms that lie beneath a neighbour: 0. Atoms other than H, N, O, S and halogens that lie over 1.2 Å from the starting places that they best match: 1 Mo (up to 2.0 Å).", "reaction_energies_eV (negative is downhill)": [{"reaction": "O(surface) + 2 HCl(g) → 2 Cl(surface) + H₂O(g)", "mean_from_the_starting_surface": {"r²SCAN+rVV10": 0.28, "RPBE": 0.87, "rev-vdW-DF2": 0.32, "HSE06": 0.65}, "methods_on_its_sign": "they agree", "mean_from_1_to_2_in_the_cell": {"r²SCAN+rVV10": 0.02, "RPBE": 0.67, "rev-vdW-DF2": 0.05, "HSE06": 0.38}}, {"reaction": "O(surface) + Cl₂(g) → 2 Cl(surface) + 1/2 O₂(g)", "mean_from_the_starting_surface": {"r²SCAN+rVV10": 0.84, "RPBE": 1.42, "rev-vdW-DF2": 1.03, "HSE06": 1.31}, "methods_on_its_sign": "they agree"}], "the_modified_layer": {"about": "All in r²SCAN+rVV10, as means over each group. For the surface's own atoms, two numbers are the values before and after the modification. Bonds are judged by distance. A back bond joins two of the starting surface's atoms, other than H and terminal groups, and counts as broken once it's 25% longer or another atom has gone into it. ICOHP (more negative for a stronger covalent bond, and not a bond energy) and the bond order ICOBI come from our DFT code's own, still provisional projection, and compare only between bonds of the same elements. Bader's charges are left out where their basins are in doubt. Löwdin's depend on the projection, and show only trends.", "added_atoms": [{"atoms": "4 Cl, bonded to 1 Mo", "height_over_those_Å": 1.15, "Bader_charge_e": -0.45, "Löwdin_charge_e": -0.23, "Cl–Mo": {"length_Å": 2.295, "range_Å": [2.24, 2.41], "ICOHP_eV": -4.62, "ICOBI": 0.84}}], "lowest_and_highest_added_atom_over_the_starting_top_Å": [-1.62, 1.14], "mean_distance_to_the_nearest_like_added_atom_Å": {"Cl": 3.19}, "the_surface's_atoms": [{"atoms": "2 Mo, bonded to 1 Cl of the added atoms", "rise_Å": -0.04, "Bader_charge_e": [2.8, 2.73], "change_of_Löwdin_charge_e": -0.09, "back_bonds_an_atom": {"before": 4.0, "kept": 3.5, "lost_in_the_exchange": 0.5, "new": {"O": 0.5}}, "kept_back_bonds": {"to": "O", "length_Å": [1.919, 1.895], "ICOHP_eV": [-5.99, -6.49], "ICOBI": [0.842, 0.943]}}, {"atoms": "1 Mo, bonded to 2 Cl of the added atoms", "rise_Å": 1.44, "Bader_charge_e": [2.8, 2.58], "change_of_Löwdin_charge_e": -0.21, "back_bonds_an_atom": {"before": 4.0, "kept": 2.0, "broken": 1.0, "lost_in_the_exchange": 1.0}, "kept_back_bonds": {"to": "O", "length_Å": [2.059, 1.971], "ICOHP_eV": [-3.97, -4.84], "ICOBI": [0.489, 0.683]}}], "broken_back_bonds_in_the_cell": 1}, "levels_eV": {"about": "The edges are the highest filled and lowest empty levels on the mesh, from the vacuum over the top face. The whole slab's are often states of its untreated back, so the upper half's take only levels with a third or more of their weight above about the starting slab's middle, and can jump by 1 eV or more as a level crosses that share. They are a thin slab's, which may be surface states, and aren't the bulk's ionisation energy or electron affinity.", "edges": {"r²SCAN+rVV10": {"before": {"whole_slab": [-8.9, -6.58], "upper_half": [-8.9, -6.58]}, "after": {"whole_slab": [-8.04, -6.41], "upper_half": [-8.04, -6.41]}}, "HSE06": {"before": {"whole_slab": [-9.62, -6.35], "upper_half": [-9.62, -6.35]}, "after": {"whole_slab": [-8.64, -6.17], "upper_half": [-8.64, -6.17]}}}, "rise_of_the_vacuum_level_over_the_held_atoms'_potential": {"r²SCAN+rVV10": -0.43, "RPBE": -0.4, "rev-vdW-DF2": -0.44, "HSE06": -0.43}}, "other_structures": {"others_that_r²SCAN+rVV10_relaxed_to_within_0.01_to_0.2_eV_a_cell": 5, "some_with_other_sites_or_bonds (which needn't be the next lowest)": [{"r²SCAN+rVV10_energy_above_this_one_eV_a_cell": 0.03, "added_atoms": "4 Cl bonded to 1 Mo. Broken bonds of the surface's own: 2."}, {"r²SCAN+rVV10_energy_above_this_one_eV_a_cell": 0.65, "added_atoms": "4 Cl bonded to 1 Mo. Broken bonds of the surface's own: 0."}]}, "structure": {"about": "Relaxed in r²SCAN+rVV10, in Cartesian Å, and without its 9 deepest atoms.", "cell": [[11.036, 0.0, 0.0], [0.0, 11.71, 0.0], [0.0, 0.0, 26.0]], "added": ["Cl 3.20 1.13 9.36", "Cl 5.60 10.67 9.05", "Cl 8.50 0.12 8.63", "Cl 4.75 1.82 6.61"], "others": ["O 2.66 9.96 8.74", "O 4.54 4.33 8.28", "O 8.29 7.94 8.26", "O 0.48 0.16 8.25", "O 0.86 7.85 8.23", "O 0.88 4.02 8.23", "O 4.60 7.64 8.22", "O 8.26 3.96 8.20", "Mo 3.62 11.08 8.01", "O 4.47 9.77 6.65", "Mo 4.57 4.22 6.62", "Mo 0.75 0.29 6.60", "Mo 8.29 8.08 6.60", "Mo 4.59 7.98 6.59", "Mo 0.90 8.07 6.58", "Mo 0.90 4.18 6.57", "Mo 8.25 4.21 6.55", "O 2.66 11.57 6.47", "Mo 8.18 0.27 6.42", "O 0.82 9.81 6.40", "O 8.29 5.96 6.39", "O 8.35 9.81 6.38", "O 0.92 2.01 6.35", "O 0.89 5.91 6.33", "O 8.19 2.00 6.32", "O 4.58 5.93 6.16", "O 6.43 7.85 6.06", "O 2.75 3.92 6.06", "O 2.73 7.79 6.05", "O 6.44 4.00 6.03", "O 10.10 3.88 6.02", "O 10.10 7.76 6.02", "O 6.57 11.57 6.01", "O 10.06 0.00 5.91", "O 0.92 11.70 4.25", "O 8.29 0.02 4.23", "O 8.27 3.90 4.21", "O 4.59 7.82 4.21", "O 0.91 3.90 4.20", "O 8.27 7.80 4.20", "O 0.91 7.80 4.20", "O 4.59 3.88 4.18", "O 4.59 11.66 4.06", "O 2.75 1.87 3.88", "O 2.75 5.77 3.88", "O 2.75 9.67 3.88", "O 6.43 1.87 3.88", "O 6.43 5.77 3.88", "O 6.43 9.67 3.88", "O 10.11 1.87 3.88", "O 10.11 5.77 3.88", "O 10.11 9.67 3.88", "Mo 2.75 3.60 3.66", "Mo 2.75 7.51 3.66", "Mo 2.75 11.41 3.66", "Mo 6.43 3.60 3.66", "Mo 6.43 7.51 3.66", "Mo 6.43 11.41 3.66", "Mo 10.11 3.60 3.66", "Mo 10.11 7.51 3.66", "Mo 10.11 11.41 3.66"]}, "run_times": ["r²SCAN+rVV10 relaxation of the starting surface in our DFT code, with other functionals' single points (72 atoms): 564 s on 16 vCPUs (AMD EPYC).", "r²SCAN+rVV10 relaxations of a gas in our DFT code, with other functionals' single points, 4 runs (2 to 3 atoms): 93 to 800 s each on 8 vCPUs (AMD EPYC).", "r²SCAN+rVV10 relaxations with the treatment undone, in our DFT code (72 atoms): 215 s on 16 vCPUs (Intel Xeon Platinum 8259CL).", "HSE06 single points in our DFT code, from r²SCAN+rVV10's states (72 atoms): 723 s on 32 vCPUs (AMD EPYC 9755).", "basin hopping on the learned potentials PET-MAD-XS and PET-MAD-S (1.6), 3 runs (74 atoms): 775 to 1,738 s each on 16 vCPUs (AMD EPYC, Intel Xeon).", "random changes to structures, with no calculation: 7 s on 4 vCPUs (Intel Xeon).", "relaxations with a learned potential, and not DFT, 4 runs (74 atoms): 2 to 27 s each on one shared H100.", "r²SCAN+rVV10 relaxations of a coverage's candidates in our DFT code, with other functionals' single points, 2 runs (74 atoms): 911 to 3,882 s each on 16 vCPUs (AMD EPYC 9755, Intel Xeon).", "HSE06 single points in our DFT code, from r²SCAN+rVV10's states (74 atoms): 42 s on one H100."]}